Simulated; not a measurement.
{"formula": "CaPdZnAl", "space_group": "R3m", "property": "plasma frequency and Fermi velocity", "method": {"name": "r²SCAN", "program": "The DFT code and BoltzTraP2 26.3.1", "known_error": "In our tests on 28 metals, its plasma frequencies missed the measured ones by 13% in the median and were mostly too high, most of all in the magnets Fe and FeSn, at 1.7 and 2.6 times the measured."}, "notes": ["BoltzTraP2 interpolated the bands from 638 irreducible k-points. The sums over the Fermi surface are at 300 K, without spin–orbit coupling. The plasma frequency is Drude's, unscreened. All electrons are taken to have one mean free path λ, which isn't calculated. Correlations that make electrons heavier are left out."], "structure": {"cell": {"a": 4.36, "c": 15.293}, "sites": [["Ca", "3a", 0, 0, 0], ["Pd", "3a", 0, 0, 0.1913], ["Zn", "3a", 0, 0, 0.8044], ["Al", "3a", 0, 0, 0.5184]], "relaxed_in": "r²SCAN", "starting_structure": "a calculated one from the Alexandria database"}, "values": {"plasma_frequency_eV": 5.92, "rms_fermi_velocity_1e5_m_per_s": 7.83, "resistivity_times_mean_free_path_1e-16_ohm_m2": 11.9, "lowest_plasma_frequency_eV": 3.36, "highest_plasma_frequency_eV": 6.85, "resistivity_times_mean_free_path_along_best_axis_1e-16_ohm_m2": 9.27, "resistivity_times_mean_free_path_along_worst_axis_1e-16_ohm_m2": 27.0}, "ground_state": {"method": "r²SCAN", "program": "dft", "energy_above_hull_meV_per_atom": 57, "magnetic_order": "none"}, "notes_on_the_results": {"notes": ["The plasma frequency is 6.85 eV in the ab plane and 3.36 along c, with a root mean square of 5.92. On their own k-mesh, these sums have 0.46 states per eV and atom at the Fermi level.", "The resistivity times λ is 9.27 × 10⁻¹⁶ Ω m² in the ab plane and 27.0 along c, with a harmonic mean of 11.9."]}, "run_times": {"this_property": ["r²SCAN single point with band energies, 4 runs (4 atoms, 675 k-points): from 13 s (bands at 101 k-points) to 23 s (bands at 320 k-points) on 4 vCPUs (AMD EPYC), summing to 78 s.", "r²SCAN single point with band energies (4 atoms, 675 k-points, bands at 638 k-points): 8 s on 16 vCPUs (AMD EPYC).", "BoltzTraP2, band interpolation and Boltzmann transport, 3 runs (4 atoms, 3 bands): from 9 s (101 irreducible k-points) to 10 s (638 irreducible k-points) on 4 vCPUs (Intel Xeon), summing to 28 s.", "Together these used 9.2 vCPU-minutes."]}}